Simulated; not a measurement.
{"molecule": "FeI(CO)2", "what": "The cross section and rate for the ionisation of dicarbonyliodoiron by electrons, with its polarisability, in the gas", "formula": "C2FeIO2", "ligands": {"CO": "carbonyl"}, "about": "Each species is calculated as one molecule in vacuum, in its lowest form found. Molecules are chosen to fill series, and some have never been made.", "series": ["The ions of MI(CO)2, in the gas", "The ions of Fe(CO)2X, in the gas", "The ions of FeIₙ(CO)2, in the gas", "The ions of FeI(CO)ₙ, in the gas"], "method": {"structure": "The lowest form found of the neutral, a quartet, from starts that the learned potential OrbMol-v2 proposed. It was relaxed in ωB97X-D3(BJ), in PySCF.", "cross_section": "The binary-encounter-Bethe (BEB) model of Kim and Rudd (Phys. Rev. A 50, 3954), a formula with no fitted constant, on the binding and kinetic energies of Hartree–Fock orbitals from PySCF 2.15.1. Those are in def2-TZVP. The level with the largest share (75%) of the orbital that ωB97X-D3(BJ)'s ion lacks is moved to ωB97M-V's vertical ionisation energy, as is any that lies above that, and the others keep Hartree–Fock's energies, which are often too deep. The rates depend strongly on those levels, so they're rougher than the peak. It's the total over all the ions that a collision gives, but leaves out excitation followed by autoionisation. Orbitals of like energies are listed together. Atoms beyond Ne have that basis uncontracted, and SBKJC core potentials, after Huo and Kim (Chem. Phys. Lett. 319, 576). Ionisation from those cores is left out.", "on_G₀W₀'s_levels": "The same sum, on ωB97X-D3(BJ)'s orbitals in that basis, with their binding energies from PySCF's G₀W₀ (density-fitted, by analytic continuation), and with no level moved. Each estimates a band of the photoelectron spectrum, without spin–orbit coupling, though beyond about 20 eV a real band often breaks up into satellites. Levels that DFT puts deeper than 40 eV only keep DFT's energies, and are marked so. A level's make-up is Löwdin's, in the free atoms' orbitals. Each spin has levels of its own, which only roughly stand for the ion's multiplets.", "dipole_and_polarisability": "ωB97M-V without its VV10 term, in PySCF, with all electrons in x2c-TZVPPall and diffuse functions. The polarisability is the electronic part alone, from the dipole in small static fields."}, "checks_against_measurements": ["On 1 measured peak cross section of a transition metal's compound, BEB on Hartree–Fock's levels is off by 0.30 Å² (2.0%), but that is too few to judge. BEB on G₀W₀'s levels is off by 9.7%.", "The rates, and the cross sections away from the peak, aren't checked.", "On 23 measured first photoelectron bands of transition metals' compounds (mostly closed shells), G₀W₀ is off by a mean of 0.25 eV (2.6%) and at most 0.7 eV, which passes the limit of 5% that was set beforehand. Their deeper levels aren't checked.", "On 16 measured polarisabilities (of hydrides, halides, three metallocenes and OsO4), ωB97M-V is off by a mean of 0.31 Å³ (3.6%), which passes the limit of 6% that was set beforehand, as do its trends. It had no case like this one, so this counts as unchecked."], "vertical_ionisation_energy_eV": {"ωB97M-V": 8.16, "PBE0-D3(BJ)": 8.16, "r²SCAN-D4": 8.26, "B2GP-PLYP-D3(BJ)": 8.21, "CCSD(T)": 7.99}, "Hartree–Fock_orbitals_[binding_eV,kinetic_eV,electrons]": [[7.1, 52.0, 1, "moved to the ionisation energy"], [9.6, 14.6, 1], [9.6, 18.4, 1], [9.7, 12.9, 2], [10.6, 22.0, 1], [11.0, 17.8, 1], [12.6, 166.8, 1], [15.2, 103.6, 1], [16.5, 124.6, 1], [16.6, 165.2, 1], [17.6, 64.6, 3], [18.0, 52.4, 3], [18.1, 77.4, 1], [18.8, 165.2, 1], [18.9, 47.8, 1], [18.9, 54.2, 2], [19.1, 182.4, 1], [19.7, 104.6, 1], [20.3, 133.6, 1], [22.6, 69.0, 1], [22.6, 73.7, 2], [22.9, 62.1, 1], [23.4, 16.1, 2], [41.9, 78.3, 4], [69.1, 102.5, 2], [70.0, 102.0, 1], [80.7, 105.0, 2], [82.5, 105.8, 1], [110.8, 55.7, 1], [120.8, 56.7, 1], [310.0, 436.1, 4], [562.8, 794.4, 4]], "BEB_cross_section_Å²": {"10 eV": 0.301, "12 eV": 1.5, "15 eV": 3.27, "20 eV": 5.64, "30 eV": 9.34, "50 eV": 12.3, "70 eV": 12.9, "100 eV": 12.6, "200 eV": 10.3, "500 eV": 6.33, "1000 eV": 3.93}, "its_peak": {"eV": 74, "Å²": 12.9}, "BEB_rate_coefficient_for_Maxwellian_electrons_m³_per_s": {"kT = 2 eV": {"value": 6.6e-16, "with_the_methods'_highest_and_lowest_ionisation_energies": [6.5e-16, 6.8e-16]}, "kT = 3 eV": {"value": 4.3e-15, "with_the_methods'_highest_and_lowest_ionisation_energies": [4.3e-15, 4.4e-15]}, "kT = 5 eV": {"value": 2.3e-14, "with_the_methods'_highest_and_lowest_ionisation_energies": [2.3e-14, 2.3e-14]}, "kT = 10 eV": {"value": 1e-13, "with_the_methods'_highest_and_lowest_ionisation_energies": [1e-13, 1e-13]}}, "on_G₀W₀'s_levels": {"G₀W₀_levels_[binding_eV,kinetic_eV,electrons,make-up]": [[8.0, 94.6, 1, "47% Fe 3d, 22% I 5p"], [8.3, 158.5, 1, "89% Fe 3d"], [8.5, 44.4, 1, "84% I 5p"], [8.9, 21.7, 1, "95% I 5p"], [9.1, 14.9, 2, "95% I 5p"], [9.3, 53.0, 1, "64% I 5p"], [10.1, 52.8, 1, "65% I 5p, 28% Fe 3d"], [10.4, 177.7, 1, "94% Fe 3d"], [10.5, 132.5, 1, "60% Fe 3d"], [10.9, 140.5, 1, "72% Fe 3d"], [11.3, 164.2, 1, "85% Fe 3d"], [11.6, 178.4, 1, "94% Fe 3d"], [15.7, 53.0, 1, "41% C 2s, 30% C 2p"], [16.0, 74.3, 1, "29% C 2s, 25% Fe 3d"], [16.6, 48.1, 1, "29% C 2p, 26% C 2s"], [17.0, 55.1, 9, "63% O 2p, 29% C 2p"], [20.0, 11.8, 2, "92% I 5s"], [20.0, 69.8, 4, "52% O 2p"], [36.1, 79.6, 4, "57% O 2s"], [61.6, 102.5, 3, "99% Fe 3p", "DFT's"], [65.9, 104.1, 3, "99% Fe 3p", "DFT's"], [97.1, 55.6, 1, "98% Fe 3s", "DFT's"], [101.1, 56.2, 1, "98% Fe 3s", "DFT's"], [283.9, 435.4, 4, "100% C 1s", "DFT's"], [526.5, 793.7, 4, "100% O 1s", "DFT's"]], "BEB_cross_section_Å²": {"8 eV": 0.00107, "10 eV": 0.65, "12 eV": 1.98, "15 eV": 3.82, "20 eV": 6.54, "30 eV": 10.8, "50 eV": 14.3, "70 eV": 15.1, "100 eV": 14.9, "200 eV": 12.3, "500 eV": 7.63, "1000 eV": 4.75}, "its_peak": {"eV": 78, "Å²": 15.1}, "BEB_rate_coefficient_for_Maxwellian_electrons_m³_per_s": {"kT = 2 eV": 8.9e-16, "kT = 3 eV": 5.4e-15, "kT = 5 eV": 2.7e-14, "kT = 10 eV": 1.2e-13}, "agreement": "Its first level, at 7.98 eV, is 3% below ωB97M-V's vertical ionisation energy without its spin–orbit shift. Its peak is 17% above that on Hartree–Fock's levels, and its rate at kT = 3 eV is 25% above theirs."}, "in_ωB97M-V": {"dipole_moment_D": 4.46, "mean_polarisability_Å³": 15.1}, "atoms_in_ωB97X-D3(BJ)_Å": "Fe 0.000 0.000 0.000; I 1.100 -1.442 -1.686; C -0.014 1.944 -0.106; O 0.024 3.065 -0.241; C -0.935 -0.697 1.560; O -1.457 -1.181 2.436", "run_times": ["ωB97X-D3(BJ) relaxations of a neutral species, with its vibrations, and its single points in four functionals and with spin–orbit coupling, and its ions at that structure, its Hartree–Fock orbitals and its dipole in small fields, in PySCF (6 atoms): 1,435 s on 8 vCPUs (AMD EPYC).", "ωB97X-D3(BJ) single points of a neutral and its cation, with the neutral's Hartree–Fock orbitals and G0W0 levels, in PySCF (6 atoms): 108 s on 4 vCPUs (AMD EPYC)."]}